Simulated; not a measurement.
{"reaction": "RuBr → Ru + Br", "what": "Loss of Br from ruthenium monobromide as a radical, in the gas", "about": "Each species is calculated as one uncharged molecule in vacuum, in its lowest form found, whatever its form in a real solid, liquid or vapour. Molecules are chosen to fill series, and some have never been made.", "series": ["Loss of Br from MBr as a radical, in the gas", "Loss of X from RuX as a radical, in the gas", "Loss of Br from RuBrₙ as a radical, in the gas"], "method": {"program": "The DFT code, in Gaussian basis sets, with all electrons and scalar relativity (X2C).", "structures": "Shapes, conformers and spins were searched with the learned potential OrbMol-v2. The lowest few of each spin were then relaxed in PBE0-D3(BJ), which also gave the harmonic vibrations. That used x2c-TZVPPall on C and H, and the energies' basis on other atoms.", "energies": "Single points on those structures, each with a search for lower electronic states, in x2c-TZVPPall (quadruple zeta from K on) with added diffuse functions, and with no counterpoise correction. Open shells are unrestricted, and so is a singlet where that lowers it. Each species has the spin that is lowest in ωB97M-V, which is the main method. ωB97M(2) is a double hybrid. Its second-order term can fail badly for a partly filled d shell, above all in the first row.", "CCSD(T)": "On restricted Hartree–Fock orbitals, in x2c-TZVPPall, plus MP2's change on going to x2c-QZVPPall with added diffuse functions. Hf to Hg instead have cc-pwCVTZ-PP and cc-pwCVQZ-PP, with core potentials. The valence is correlated, with any shells just under it, and the rest is frozen. It isn't extrapolated to a complete basis. Where CCSD(T)'s reference wasn't Hartree–Fock's lowest determinant, both runs of MP2 kept that reference, by maximum overlap. ", "thermal_terms": "An ideal gas at 1 bar, of rigid rotors with PBE0-D3(BJ)'s unscaled harmonic vibrations. The entropy of modes under about 100 cm⁻¹ is damped by Grimme's formula. Only one conformer counts, so entropies and free energies of floppy molecules are rough. All the methods share these terms, and the spin–orbit shift.", "charges_and_bond_orders": "Intrinsic charges and spin populations come from the DFT code's own form of intrinsic atomic orbitals, and bond orders are Wiberg–Mayer indices in similar orbitals.", "spin_orbit_coupling": "Only degenerate radicals' first-order lowering is counted, from their PBE0 orbitals, or for a free atom from the DFT code's built-in PBE atom."}, "check_against_measurements": "This reaction counts as unchecked, as the check had too few cases like it. On 30 measured transition metals' bond enthalpies (nearly all to F, Cl or methyl, and none of them to Zr or Hf), ωB97M-V is off by a mean of 18 kJ/mol (4.8%), and passes the marks that were set beforehand.", "check_of_the_search": "Of 139 random reactions that were searched again, with 2.5 times the effort and other random starts, 0 of 263 species and 2 of 32 saddles came out over 4 kJ/mol lower. The largest fall in a barrier was 41 kJ/mol (13%). The reaction enthalpies moved by a mean of 0.1 kJ/mol (0.04%). That leaves out 1 whose repeat hadn't ended.", "doubts": ["RuBr has a degenerate ground state, whose spin–orbit lowering (about 18 kJ/mol to first order) is treated only roughly, and may be missed in part or wholly. Every method shares that error.", "Ru has a degenerate ground state, whose spin–orbit lowering (about 17 kJ/mol to first order) is treated only roughly, and may be missed in part or wholly. Every method shares that error.", "Some of these results are doubtful; see the notes after them."], "products_less_reactants": {"enthalpy_at_298_K_kJ_per_mol": {"ωB97M-V": 314.4, "PBE0-D3(BJ)": 300.6, "r²SCAN-D4": 307.2, "ωB97M(2)": 305.4, "CCSD(T)": 299.0}, "agreement": "The 5 values agree on its sign. They span 15 kJ/mol, or 5% of ωB97M-V's.", "its_parts_kJ_per_mol": {"ωB97M-V electronic energy": 328.5, "spin–orbit shift": -14.9, "PBE0-D3(BJ) zero-point energy": -1.5, "heating to 298 K": 2.4}, "PBE0-D3(BJ)_entropy_at_298_K_J_per_mol_K": 99, "ωB97M-V_Gibbs_energy_at_1_bar_kJ_per_mol": {"298 K": 285, "500 K": 265, "700 K": 244}, "D3(BJ)_dispersion's_part_of_PBE0's_value_kJ_per_mol": 4.0}, "the_broken_bond_in_PBE0-D3(BJ)": {"ligand": "Br", "distances_Å": {"Ru–Br": 2.391}, "bond_order": 0.88, "relaxed_force_constant_N_per_m": 175, "ligand's_intrinsic_charge_e": -0.48, "ligand's_Bader_charge_e": -0.51, "electronic_energy_to_part_the_unrelaxed_fragments_kJ_per_mol": 313, "their_relaxation_afterwards_kJ_per_mol": {"the rest": 0, "the ligand": 0}}, "ceilings_on_the_rate": {"method": "A rough ceiling, as no path was searched: the equilibrium constant, times the rate at which the two products would rejoin if every collision of hard spheres 5 Å across did so, and at most kT/h. A barrier to rejoining, a change of spin or the need to line up makes the real rate lower, perhaps by powers of ten. It's the forward rate alone, in the high-pressure limit, so a small molecule at a reactor's pressure can be far slower, and a surface far faster. The rates aren't checked against measurements, and an error of 10 kJ/mol changes one 8-fold at 300 °C. The methods share their entropies, whose error can be tenfold too, and isn't in the spread.", "200 °C": {"log10_of_the_rate_per_s": {"ωB97M-V": -19.7, "PBE0-D3(BJ)": -18.2, "r²SCAN-D4": -18.9, "ωB97M(2)": -18.7, "CCSD(T)": -18.0}, "spread_across_methods_in_powers_of_ten": 1.7, "in_ωB97M-V": {"set_by": "the products' parting", "ΔH_kJ_per_mol": 315, "log10_of_the_prefactor_of_exp(−ΔH/RT)_per_s": 15.0}}, "300 °C": {"log10_of_the_rate_per_s": {"ωB97M-V": -13.7, "PBE0-D3(BJ)": -12.5, "r²SCAN-D4": -13.1, "ωB97M(2)": -12.9, "CCSD(T)": -12.3}, "spread_across_methods_in_powers_of_ten": 1.4, "in_ωB97M-V": {"set_by": "the products' parting", "ΔH_kJ_per_mol": 315, "log10_of_the_prefactor_of_exp(−ΔH/RT)_per_s": 15.0}}, "400 °C": {"log10_of_the_rate_per_s": {"ωB97M-V": -9.5, "PBE0-D3(BJ)": -8.4, "r²SCAN-D4": -8.9, "ωB97M(2)": -8.8, "CCSD(T)": -8.3}, "spread_across_methods_in_powers_of_ten": 1.2, "in_ωB97M-V": {"set_by": "the products' parting", "ΔH_kJ_per_mol": 316, "log10_of_the_prefactor_of_exp(−ΔH/RT)_per_s": 15.0}}}, "species": [{"species": "RuBr", "name": "ruthenium monobromide", "formula": "BrRu", "spin": "quartet", "⟨S²⟩_in_ωB97M-V": 3.76, "spins_tried": ["doublet", "quartet", "sextet"], "electronic_energies_of_other_low_spins_over_this_one_kJ_per_mol": {"broken-symmetry doublet (a mixture of spins, with ⟨S²⟩ = 1.74 in ωB97M-V)": {"ωB97M-V": 63.0, "PBE0-D3(BJ)": 65.2, "r²SCAN-D4": 60.4, "ωB97M(2)": 66.0}}, "starts_relaxed": {"by the learned potential": 30, "by DFT, until clearly higher": 3}, "in_PBE0-D3(BJ)": {"bonds_to_the_centre": [{"ligand": "Br", "count": 1, "distances_Å": {"Ru–Br": 2.391}, "bond_order": 0.88, "relaxed_force_constant_N_per_m": 175, "ligand's_intrinsic_charge_e": -0.48}], "centre's_charge_e": {"intrinsic": 0.48, "Bader": 0.51}, "centre's_intrinsic_spin_population": 2.95, "dipole_moment_D": 4.81, "highest_filled_level_eV": -6.01, "orbital_gap_eV": 3.14, "zero_point_energy_kJ_per_mol": 1.5, "entropy_at_298_K_J_per_mol_K": 262, "strongest_harmonic_infrared_bands_[cm⁻¹,km/mol]": [[258, 18]], "atoms_Å": "Ru 0.000 0.000 0.000; Br 0.252 1.064 2.126"}}, {"species": "Ru", "name": "ruthenium atom", "formula": "Ru", "spin": "quintet", "⟨S²⟩_in_ωB97M-V": 6.004, "spins_tried": ["singlet", "triplet", "quintet"], "electronic_energies_of_other_low_spins_over_this_one_kJ_per_mol": {"broken-symmetry triplet (a mixture of spins, with ⟨S²⟩ = 3.00 in ωB97M-V)": {"ωB97M-V": 35.9, "PBE0-D3(BJ)": 72.1, "r²SCAN-D4": 78.3, "ωB97M(2)": 54.0}}, "in_PBE0-D3(BJ)": {"centre's_intrinsic_spin_population": 4.0, "dipole_moment_D": 0.0, "highest_filled_level_eV": -5.27, "orbital_gap_eV": 3.02, "zero_point_energy_kJ_per_mol": 0.0, "entropy_at_298_K_J_per_mol_K": 186, "atoms_Å": "Ru 0.000 0.000 0.000"}}, {"species": "Br", "name": "bromine atom", "formula": "Br", "smiles": "[Br]", "spin": "doublet", "⟨S²⟩_in_ωB97M-V": 0.752}], "notes_on_the_results": {"doubts": ["The DFT code warned of RuBr in CCSD(T) (reference not lowest), so that method's value is less sure."]}, "run_times": ["search over shapes, conformers and spins, with the learned potential OrbMol-v2 (2 atoms): 10 s on 4 vCPUs (AMD EPYC).", "PBE0-D3(BJ) relaxations and vibrations, in the DFT code, 3 runs (1 to 2 atoms): 7 to 366 s each on 4 vCPUs (AMD EPYC, Intel Xeon).", "single points in four functionals, with PBE0's charges and bond orders, in the DFT code, 5 runs (1 to 2 atoms): 12 to 174 s each on 4 vCPUs (AMD EPYC, Intel Xeon).", "PBE0 single points without and with spin–orbit coupling, in the DFT code, 3 runs (1 to 2 atoms): 3 to 26 s each on 4 vCPUs (AMD EPYC).", "CCSD(T) in a triple-zeta basis, and MP2 in a quadruple-zeta one, in the DFT code, 4 runs (1 to 2 atoms): 4 to 146 s each on 4 vCPUs (AMD EPYC).", "PBE0-D3(BJ) single points of the two unrelaxed fragments, in the DFT code (1 atoms): 7 s on 4 vCPUs (AMD EPYC)."]}